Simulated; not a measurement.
{"material": "amorphous Si₀.₉Y₀.₁O₁.₉₅ on monolayer WS₂", "family": "amorphous insulators on monolayer channels", "design": {"channel": "WS2", "host": "Si", "guest": "Y", "share": 0.1, "nitrogen": 0}, "what": "one cell of amorphous Si₀.₉Y₀.₁O₁.₉₅", "formula": "Y4O76Si35", "method": "Quenched from the melt with the learned potential PET-MAD, which also gave the vibrations, and relaxed with its cell in r²SCAN (our DFT code). The gap with vibrations is from one snapshot, so its difference from the gap at rest is noisy. A gap is at Γ. It passes over one filled level for every 20 anions, and up to as many empty ones that are spread over fewer than ten atoms. The optical permittivity is from r²SCAN in VASP.", "check_against_measurements": {"summary": "This method failed its check, against 20 barriers for holes by photoemission on MoS₂ and WS₂ of one or more layers. A change of insulator was 1.31 eV off (root mean square), where 0.5 was allowed and predicting no change gives 1.28. The values were 1.0 eV off, and the worst, one each of TiO₂ and ZnO, 2.5 eV. Three changes of channel on silica were 0.95 eV off, against 0.57. Six conduction edges by internal photoemission were from 0.4 eV too low to 1.4 eV too high. These figures are from before hydrogen was tethered to the anions in the melt. The channel's gap, which the barrier for electrons subtracts, is unchecked, as are the density, the permittivity and the bonds.", "properties": {}}, "caveats": ["By our own rule, a cell is partly crystallised if its cations' strongest Bragg peak is over half a perfect crystal's. Glassy ones have 0.15 to 0.4 of it, and some lie between.", "The hybrid's gaps of these glasses can miss those of real films by about 2 eV either way. Silica's is 9.9 eV against a measured 8.9 (Afanas'ev and Stesmans, 2000)."], "quench_ps": 13.8, "partly_crystallised": false, "density_g_cm3": 2.587, "optical_permittivity_zz": 2.342, "gap_ev": {"r2scan": 5.519, "hse06": 6.617, "dielectric_dependent_pbe0": 9.175, "dielectric_dependent_pbe0_with_vibrations": 8.866}, "cations": {"Si": {"anions_around": 4.0, "median_bond_angstrom": 1.618}, "Y": {"anions_around": 7.0, "median_bond_angstrom": 2.378}}, "largest_force_left_ev_angstrom": 0.031, "structure_from_learned_potential": {"lattice_angstrom": [[11.855, 0.0, 0.0], [0.0, 11.855, 0.0], [0.0, 0.0, 11.855]], "sites_fractional": [["O", 0.1803, 0.8233, 0.5208], ["Si", 0.2383, 0.0245, 0.7788], ["O", 0.5485, 0.2609, 0.9866], ["O", 0.1045, 0.0506, 0.773], ["Si", 0.0675, 0.4257, 0.8151], ["O", 0.1175, 0.5201, 0.8936], ["Y", 0.2042, 0.5908, 0.0311], ["O", 0.7383, 0.7124, 0.5087], ["Si", 0.8837, 0.2628, 0.8998], ["O", 0.7641, 0.5584, 0.9188], ["O", 0.3846, 0.8139, 0.0139], ["Si", 0.7609, 0.5414, 0.0555], ["O", 0.2951, 0.249, 0.4507], ["Si", 0.6934, 0.9414, 0.0159], ["O", 0.935, 0.2255, 0.0241], ["O", 0.7452, 0.9729, 0.894], ["Si", 0.0239, 0.6851, 0.2556], ["Si", 0.617, 0.3136, 0.8775], ["O", 0.4918, 0.2471, 0.5658], ["Y", 0.202, 0.4974, 0.3001], ["O", 0.2056, 0.6092, 0.46], ["O", 0.5847, 0.2386, 0.768], ["O", 0.5964, 0.8498, 0.0003], ["O", 0.648, 0.48, 0.0945], ["O", 0.7408, 0.9132, 0.6754], ["Si", 0.9834, 0.0403, 0.8323], ["O", 0.4263, 0.6888, 0.5407], ["O", 0.0923, 0.408, 0.4111], ["Si", 0.1793, 0.1729, 0.4779], ["O", 0.6181, 0.0771, 0.6088], ["O", 0.8621, 0.5388, 0.5663], ["Si", 0.6987, 0.8051, 0.4169], ["O", 0.0448, 0.6716, 0.596], ["O", 0.9609, 0.5616, 0.2654], ["O", 0.3644, 0.3209, 0.2204], ["O", 0.231, 0.9451, 0.1081], ["O", 0.5635, 0.4383, 0.8647], ["Si", 0.813, 0.7781, 0.173], ["Y", 0.3198, 0.5684, 0.6098], ["O", 0.0527, 0.4701, 0.683], ["O", 0.5224, 0.5702, 0.3253], ["Si", 0.4393, 0.6507, 0.247], ["Si", 0.5046, 0.7535, 0.0194], ["O", 0.2661, 0.1158, 0.249], ["Si", 0.0245, 0.1256, 0.0537], ["Si", 0.0046, 0.3115, 0.3798], ["O", 0.7258, 0.9311, 0.4601], ["O", 0.6381, 0.5148, 0.5117], ["O", 0.8743, 0.4681, 0.0867], ["O", 0.9477, 0.373, 0.8549], ["O", 0.5244, 0.6549, 0.9266], ["Si", 0.9681, 0.5724, 0.6483], ["O", 0.5831, 0.3663, 0.3565], ["O", 0.1484, 0.6592, 0.2092], ["Si", 0.7866, 0.6338, 0.8101], ["Si", 0.2228, 0.2559, 0.7086], ["O", 0.2776, 0.9482, 0.673], ["O", 0.5645, 0.8017, 0.4034], ["O", 0.0779, 0.1938, 0.3908], ["O", 0.1617, 0.1544, 0.0425], ["Si", 0.4367, 0.7827, 0.4444], ["Si", 0.4658, 0.5384, 0.8786], ["O", 0.4412, 0.1318, 0.1232], ["Si", 0.3812, 0.3143, 0.5333], ["Si", 0.1154, 0.7095, 0.4851], ["O", 0.1805, 0.7627, 0.9768], ["O", 0.1551, 0.3195, 0.8045], ["O", 0.3824, 0.9021, 0.4817], ["O", 0.3998, 0.5605, 0.7647], ["O", 0.6231, 0.2415, 0.1861], ["O", 0.9141, 0.6176, 0.7649], ["O", 0.3536, 0.5581, 0.1936], ["O", 0.4819, 0.1675, 0.3342], ["Si", 0.7919, 0.2163, 0.4961], ["Si", 0.1852, 0.0659, 0.1498], ["O", 0.2115, 0.0416, 0.4804], ["O", 0.5157, 0.701, 0.1467], ["O", 0.3101, 0.35, 0.6466], ["O", 0.9958, 0.0235, 0.967], ["O", 0.8286, 0.0962, 0.5523], ["Si", 0.2597, 0.8686, 0.996], ["O", 0.8957, 0.2939, 0.4627], ["Si", 0.5671, 0.1659, 0.0852], ["Si", 0.7294, 0.0028, 0.5746], ["O", 0.7029, 0.6029, 0.7045], ["Si", 0.7967, 0.8922, 0.7969], ["O", 0.9516, 0.336, 0.2547], ["Si", 0.7349, 0.592, 0.5716], ["O", 0.381, 0.4975, 0.9795], ["O", 0.7741, 0.7662, 0.8395], ["O", 0.7501, 0.2956, 0.9031], ["O", 0.1449, 0.2136, 0.6044], ["Si", 0.2619, 0.9298, 0.5391], ["O", 0.2946, 0.1509, 0.76], ["O", 0.1035, 0.4526, 0.1402], ["Si", 0.3823, 0.1874, 0.2368], ["O", 0.7081, 0.1867, 0.3889], ["O", 0.7106, 0.2784, 0.5889], ["O", 0.7675, 0.668, 0.1085], ["O", 0.0467, 0.0678, 0.1788], ["Y", 0.4806, 0.4257, 0.1181], ["O", 0.4208, 0.4418, 0.4852], ["O", 0.783, 0.8934, 0.1056], ["Si", 0.5451, 0.4781, 0.4217], ["O", 0.9489, 0.7709, 0.1815], ["O", 0.0303, 0.735, 0.3831], ["Si", 0.9721, 0.4513, 0.1804], ["O", 0.9087, 0.1558, 0.8155], ["O", 0.9267, 0.9284, 0.7806], ["O", 0.2714, 0.9601, 0.8924], ["Si", 0.6012, 0.2353, 0.3218], ["O", 0.3764, 0.7403, 0.3264], ["O", 0.7585, 0.7831, 0.298], ["Si", 0.602, 0.2094, 0.6371], ["O", 0.6445, 0.0614, 0.0579]]}, "structure_after_r2scan": {"lattice_angstrom": [[11.66, 0.173, -0.082], [0.173, 11.777, 0.12], [-0.082, 0.12, 11.943]], "sites_fractional": [["O", 0.1711, 0.819, 0.5335], ["Si", 0.2436, 0.018, 0.7805], ["O", 0.5643, 0.2726, 0.9854], ["O", 0.1065, 0.0424, 0.7728], ["Si", 0.0813, 0.432, 0.8166], ["O", 0.1237, 0.5247, 0.8984], ["Y", 0.2013, 0.6116, 0.0309], ["O", 0.7394, 0.7006, 0.4987], ["Si", 0.8934, 0.2697, 0.8948], ["O", 0.7596, 0.5535, 0.9169], ["O", 0.354, 0.7723, 0.0119], ["Si", 0.7514, 0.5393, 0.0532], ["O", 0.3034, 0.2334, 0.4574], ["Si", 0.6627, 0.9398, 0.003], ["O", 0.9449, 0.2343, 0.0209], ["O", 0.7201, 0.9724, 0.8844], ["Si", 0.0184, 0.6934, 0.2511], ["Si", 0.6226, 0.3174, 0.8698], ["O", 0.5061, 0.2427, 0.5649], ["Y", 0.2073, 0.4962, 0.2986], ["O", 0.1986, 0.6108, 0.4599], ["O", 0.5907, 0.2304, 0.771], ["O", 0.5587, 0.8566, 0.9829], ["O", 0.6363, 0.4786, 0.0896], ["O", 0.7581, 0.8978, 0.6722], ["Si", 0.9881, 0.0391, 0.8398], ["O", 0.4292, 0.6736, 0.5307], ["O", 0.0985, 0.4085, 0.4123], ["Si", 0.1806, 0.1698, 0.4852], ["O", 0.6312, 0.068, 0.6147], ["O", 0.8584, 0.5233, 0.5758], ["Si", 0.6977, 0.8016, 0.4126], ["O", 0.0214, 0.6751, 0.5823], ["O", 0.9559, 0.5702, 0.2655], ["O", 0.3446, 0.3443, 0.2529], ["O", 0.2477, 0.9479, 0.1121], ["O", 0.5602, 0.4392, 0.8445], ["Si", 0.7985, 0.7772, 0.1652], ["Y", 0.3181, 0.5595, 0.6038], ["O", 0.0691, 0.4818, 0.6851], ["O", 0.5229, 0.5708, 0.3236], ["Si", 0.4399, 0.6532, 0.2416], ["Si", 0.4911, 0.7448, 0.0147], ["O", 0.2809, 0.1175, 0.2526], ["Si", 0.0372, 0.1335, 0.0551], ["Si", 0.0086, 0.3142, 0.3839], ["O", 0.7306, 0.9243, 0.4595], ["O", 0.6353, 0.5056, 0.5153], ["O", 0.8688, 0.4685, 0.0909], ["O", 0.9596, 0.3766, 0.8466], ["O", 0.5224, 0.6484, 0.9252], ["Si", 0.9655, 0.5717, 0.6486], ["O", 0.5962, 0.3682, 0.3465], ["O", 0.1444, 0.6652, 0.2055], ["Si", 0.7827, 0.6326, 0.8102], ["Si", 0.2308, 0.2554, 0.7087], ["O", 0.2837, 0.937, 0.68], ["O", 0.5611, 0.8042, 0.4021], ["O", 0.0838, 0.1939, 0.3912], ["O", 0.1763, 0.1608, 0.0458], ["Si", 0.4338, 0.7752, 0.4406], ["Si", 0.46, 0.537, 0.8725], ["O", 0.4375, 0.1999, 0.1261], ["Si", 0.3896, 0.3063, 0.5316], ["Si", 0.1054, 0.7124, 0.4825], ["O", 0.1456, 0.7852, 0.9817], ["O", 0.1723, 0.3241, 0.8063], ["O", 0.3753, 0.8914, 0.4846], ["O", 0.3855, 0.5703, 0.7641], ["O", 0.6476, 0.2245, 0.1886], ["O", 0.9122, 0.616, 0.7648], ["O", 0.3542, 0.5654, 0.1832], ["O", 0.4914, 0.1773, 0.3343], ["Si", 0.8054, 0.2091, 0.5044], ["Si", 0.1998, 0.07, 0.1534], ["O", 0.204, 0.036, 0.4931], ["O", 0.5178, 0.709, 0.1456], ["O", 0.3204, 0.3449, 0.644], ["O", 0.0112, 0.0295, 0.9729], ["O", 0.8438, 0.0832, 0.5542], ["Si", 0.2471, 0.8693, 0.9993], ["O", 0.9049, 0.2918, 0.4718], ["Si", 0.5693, 0.1788, 0.0861], ["Si", 0.7422, 0.9919, 0.5739], ["O", 0.6981, 0.609, 0.7024], ["Si", 0.7931, 0.8891, 0.8027], ["O", 0.9479, 0.3429, 0.2625], ["Si", 0.7313, 0.5853, 0.5725], ["O", 0.379, 0.4914, 0.9732], ["O", 0.7704, 0.7632, 0.8485], ["O", 0.7588, 0.3067, 0.8936], ["O", 0.1462, 0.2188, 0.6074], ["Si", 0.2579, 0.9208, 0.5481], ["O", 0.2998, 0.1432, 0.7586], ["O", 0.1019, 0.4564, 0.1459], ["Si", 0.3796, 0.2109, 0.2526], ["O", 0.7193, 0.1836, 0.3979], ["O", 0.7258, 0.2681, 0.5999], ["O", 0.755, 0.6662, 0.1039], ["O", 0.0597, 0.0747, 0.1804], ["Y", 0.4688, 0.419, 0.1149], ["O", 0.4227, 0.4324, 0.476], ["O", 0.7546, 0.8889, 0.0933], ["Si", 0.5478, 0.4739, 0.4174], ["O", 0.937, 0.7758, 0.1722], ["O", 0.0287, 0.7493, 0.3741], ["Si", 0.9692, 0.4572, 0.1854], ["O", 0.9136, 0.1576, 0.8176], ["O", 0.9242, 0.9267, 0.8045], ["O", 0.2801, 0.9574, 0.8976], ["Si", 0.6168, 0.2344, 0.3209], ["O", 0.3728, 0.7405, 0.321], ["O", 0.7507, 0.7837, 0.2912], ["Si", 0.6144, 0.2009, 0.6426], ["O", 0.6067, 0.0558, 0.0506]]}, "run_times": ["r²SCAN and HSE06 on the channel in our DFT code, 2 runs (3 to 12 atoms): 22 to 28 s each on 16 vCPUs (AMD EPYC, Intel Xeon).", "melt, quench and vibrations of the glass with PET-MAD, 6 runs (115 atoms): 2,351 to 2,452 s each on 4 vCPUs (AMD EPYC).", "r²SCAN relaxation of the glass in our DFT code, 6 runs (115 atoms): 103 to 440 s each on 16 vCPUs (AMD EPYC).", "levels of the glass in our DFT code, once with HSE06 and twice with dielectric-dependent PBE0, 6 runs (115 atoms): 226 to 365 s each on 16 vCPUs (AMD EPYC).", "melt and quench of the film with PET-MAD, 16 runs (136 atoms): 874 to 1,687 s each on 4 vCPUs (AMD EPYC, Intel Xeon).", "relaxation of the sheet on the film with PET-MAD and D3, 16 runs (172 atoms): 528 to 1,140 s each on 4 vCPUs (AMD EPYC).", "r²SCAN+rVV10 relaxation of the stack in our DFT code, 16 runs (172 atoms): 67 to 149 s each on 16 vCPUs (AMD EPYC, Intel Xeon)."]}